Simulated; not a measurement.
{"series": "on α-cristobalite SiO₂(101) with 4.9 single silanols per nm²: first HfCp(NMe₂)₃ binds at O–H and loses NMe₂ as HNMe₂; and in this step HY replaces the grafted group's NMe₂ with Y, releasing HNMe₂", "what_changes": "the molecule HY", "about": "These values are gathered from the members' own records, and the series may have further members that aren't given here. A pair of members is compared in the methods that have both. The methods disagree on it if two put it in opposite orders, each by more than any stated margin, and it's otherwise too close to tell if one is within that margin. Signs are counted likewise. A percentage is null where the mean size is within the margin. Agreement between methods doesn't show that they're right.", "quantities": [{"quantity": "the barrier from the lowest earlier minimum on the surface to the saddle, in eV"}, {"quantity": "the largest rise on the whole way from the reactants to the products, any desorption included, in eV"}, {"quantity": "the saddle's energy from the gas, in eV"}, {"quantity": "the adsorption energy, in eV", "methods_and_checks": ["Plane-wave PAW DFT on slabs in the DFT code, with no zero-point terms. A learned potential proposed the structures, r²SCAN+rVV10 converged them, and any other method is a single point on those. This sort of step missed our check against measurements. Against 4 measured apparent activation energies, of silanes with silica's OH and of water with Al–CH₃, with zero-point terms added, r²SCAN+rVV10 was off by 0.27 eV on average (31% of their mean size), and too low in 2. On the same structures the error was 0.26 eV (30%) in HSE06-D3(BJ), 0.28 eV (33%) in rev-vdW-DF2, 0.48 eV (56%) in RPBE. Of 5 differences over 0.3 eV between those cases, r²SCAN+rVV10 had the right sign in 3, and was off by 0.45 eV (55%) on average. One reference was measured in supercritical CO₂, and one is our slope through two measured rates. No barrier of a metal precursor, or on a nitride, was checked. As a rough test of energies, one molecule's ligand exchanges in r²SCAN+rVV10 released this share of a whole cycle's measured heat, which includes the film's condensation: 72% for Al₂O₃. RPBE has no dispersion term, so can put a state that dispersion binds, as it does a large adsorbed molecule, far too high. The methods' agreement is therefore also counted without it."], "members": [{"member": "HCOOH", "note": "Its value was withheld."}, {"member": "H₂", "note": "Its own record lists a doubt.", "r²SCAN+rVV10": -0.05, "HSE06-D3(BJ)": -0.06, "rev-vdW-DF2": -0.04, "RPBE": 0.05, "ωB97M-V": -0.06}, {"member": "H₂O", "r²SCAN+rVV10": -0.79, "HSE06-D3(BJ)": -0.76, "rev-vdW-DF2": -0.72, "RPBE": -0.34, "ωB97M-V": -0.7}, {"member": "H₂O₂", "note": "Its own record lists a doubt.", "r²SCAN+rVV10": -0.81, "HSE06-D3(BJ)": -0.73, "rev-vdW-DF2": -0.72, "RPBE": -0.23, "ωB97M-V": -0.71}, {"member": "H₂S", "note": "Its own record lists a doubt.", "r²SCAN+rVV10": -0.45, "HSE06-D3(BJ)": -0.5, "rev-vdW-DF2": -0.42, "RPBE": 0.01, "ωB97M-V": -0.41}, {"member": "MeOH", "note": "Its own record lists a doubt.", "r²SCAN+rVV10": -0.84, "HSE06-D3(BJ)": -0.82, "rev-vdW-DF2": -0.79, "RPBE": -0.26, "ωB97M-V": -0.78}, {"member": "NH₃", "note": "Its own record lists a doubt.", "r²SCAN+rVV10": -0.74, "HSE06-D3(BJ)": -0.73, "rev-vdW-DF2": -0.7, "RPBE": -0.32, "ωB97M-V": -0.67}, {"member": "N₂H₄", "note": "Its own record lists a doubt.", "r²SCAN+rVV10": -0.92, "HSE06-D3(BJ)": -0.88, "rev-vdW-DF2": -0.87, "RPBE": -0.32, "ωB97M-V": -0.82}, {"member": "iPrOH", "note": "Its own record lists a doubt.", "r²SCAN+rVV10": -0.95, "HSE06-D3(BJ)": -0.95, "rev-vdW-DF2": -0.9, "RPBE": -0.17, "ωB97M-V": -0.91}], "agreement": {"margin": 0.03, "all methods but RPBE": {"on_each_member's_sign": {"agree": 8, "disagree": 0}, "on_each_pair's_order": {"agree": 23, "disagree": 0, "too_close_to_tell": 5}}, "all methods": {"on_each_member's_sign": {"agree": 6, "disagree": 1, "too_close_to_tell": 1}, "on_each_pair's_order": {"agree": 15, "disagree": 8, "too_close_to_tell": 5}}, "HSE06-D3(BJ) against r²SCAN+rVV10": {"on_each_member's_sign": {"agree": 8, "disagree": 0}, "on_each_pair's_order": {"agree": 23, "disagree": 0, "too_close_to_tell": 5}, "mean_difference": 0.015, "mean_absolute_difference_as_percent_of_the_mean_size": 4.3, "mean_absolute_difference_in_changes_between_members_as_percent_of_their_mean_size": 14.0}, "rev-vdW-DF2 against r²SCAN+rVV10": {"on_each_member's_sign": {"agree": 8, "disagree": 0}, "on_each_pair's_order": {"agree": 23, "disagree": 0, "too_close_to_tell": 5}, "mean_difference": 0.0488, "mean_absolute_difference_as_percent_of_the_mean_size": 7.0, "mean_absolute_difference_in_changes_between_members_as_percent_of_their_mean_size": 8.8}, "ωB97M-V against r²SCAN+rVV10": {"on_each_member's_sign": {"agree": 8, "disagree": 0}, "on_each_pair's_order": {"agree": 24, "disagree": 0, "too_close_to_tell": 4}, "mean_difference": 0.0613, "mean_absolute_difference_as_percent_of_the_mean_size": 9.2, "mean_absolute_difference_in_changes_between_members_as_percent_of_their_mean_size": 13.7}, "RPBE against r²SCAN+rVV10": {"on_each_member's_sign": {"agree": 6, "disagree": 1, "too_close_to_tell": 1}, "on_each_pair's_order": {"agree": 15, "disagree": 7, "too_close_to_tell": 6}, "mean_difference": 0.496, "mean_absolute_difference_as_percent_of_the_mean_size": 71.5, "mean_absolute_difference_in_changes_between_members_as_percent_of_their_mean_size": 68.8}}}, {"quantity": "the reaction energy, in eV", "methods_and_checks": ["Plane-wave PAW DFT on slabs in the DFT code, with no zero-point terms. A learned potential proposed the structures, r²SCAN+rVV10 converged them, and any other method is a single point on those. This sort of step missed our check against measurements. Against 4 measured apparent activation energies, of silanes with silica's OH and of water with Al–CH₃, with zero-point terms added, r²SCAN+rVV10 was off by 0.27 eV on average (31% of their mean size), and too low in 2. On the same structures the error was 0.26 eV (30%) in HSE06-D3(BJ), 0.28 eV (33%) in rev-vdW-DF2, 0.48 eV (56%) in RPBE. Of 5 differences over 0.3 eV between those cases, r²SCAN+rVV10 had the right sign in 3, and was off by 0.45 eV (55%) on average. One reference was measured in supercritical CO₂, and one is our slope through two measured rates. No barrier of a metal precursor, or on a nitride, was checked. As a rough test of energies, one molecule's ligand exchanges in r²SCAN+rVV10 released this share of a whole cycle's measured heat, which includes the film's condensation: 72% for Al₂O₃. RPBE has no dispersion term, so can put a state that dispersion binds, as it does a large adsorbed molecule, far too high. The methods' agreement is therefore also counted without it."], "members": [{"member": "HCOOH", "note": "In RPBE another of its products lies lower.", "r²SCAN+rVV10": -0.96, "HSE06-D3(BJ)": -0.88, "rev-vdW-DF2": -0.84, "RPBE": -0.93, "ωB97M-V": -1.01}, {"member": "H₂", "note": "Its own record lists a doubt.", "r²SCAN+rVV10": 1.05, "HSE06-D3(BJ)": 0.9, "rev-vdW-DF2": 1.03, "RPBE": 0.42, "ωB97M-V": 0.93}, {"member": "H₂O", "r²SCAN+rVV10": -0.64, "HSE06-D3(BJ)": -0.65, "rev-vdW-DF2": -0.61, "RPBE": -0.98, "ωB97M-V": -0.66}, {"member": "H₂O₂", "note": "Its own record lists a doubt.", "r²SCAN+rVV10": -0.96, "HSE06-D3(BJ)": -0.82, "rev-vdW-DF2": -0.9, "RPBE": -1.05, "ωB97M-V": -0.87}, {"member": "H₂S", "note": "Its own record lists a doubt.", "r²SCAN+rVV10": -0.4, "HSE06-D3(BJ)": -0.52, "rev-vdW-DF2": -0.37, "RPBE": -0.74, "ωB97M-V": -0.4}, {"member": "MeOH", "note": "Its own record lists a doubt.", "r²SCAN+rVV10": -0.75, "HSE06-D3(BJ)": -0.75, "rev-vdW-DF2": -0.74, "RPBE": -1.02, "ωB97M-V": -0.77}, {"member": "NH₃", "note": "Its own record lists a doubt.", "r²SCAN+rVV10": -0.04, "HSE06-D3(BJ)": -0.07, "rev-vdW-DF2": -0.04, "RPBE": -0.39, "ωB97M-V": -0.05}, {"member": "N₂H₄", "note": "Its own record lists a doubt.", "r²SCAN+rVV10": -0.45, "HSE06-D3(BJ)": -0.45, "rev-vdW-DF2": -0.42, "RPBE": -0.48, "ωB97M-V": -0.41}, {"member": "iPrOH", "note": "Its own record lists a doubt.", "r²SCAN+rVV10": -0.87, "HSE06-D3(BJ)": -0.88, "rev-vdW-DF2": -0.83, "RPBE": -0.83, "ωB97M-V": -0.92}], "agreement": {"margin": 0.03, "all methods but RPBE": {"on_each_member's_sign": {"agree": 9, "disagree": 0}, "on_each_pair's_order": {"agree": 32, "disagree": 3, "too_close_to_tell": 1}}, "all methods": {"on_each_member's_sign": {"agree": 9, "disagree": 0}, "on_each_pair's_order": {"agree": 27, "disagree": 7, "too_close_to_tell": 2}}, "HSE06-D3(BJ) against r²SCAN+rVV10": {"on_each_member's_sign": {"agree": 9, "disagree": 0}, "on_each_pair's_order": {"agree": 32, "disagree": 2, "too_close_to_tell": 2}, "mean_difference": -0.0111, "mean_absolute_difference_as_percent_of_the_mean_size": 8.8, "mean_absolute_difference_in_changes_between_members_as_percent_of_their_mean_size": 15.2}, "rev-vdW-DF2 against r²SCAN+rVV10": {"on_each_member's_sign": {"agree": 9, "disagree": 0}, "on_each_pair's_order": {"agree": 34, "disagree": 0, "too_close_to_tell": 2}, "mean_difference": 0.0333, "mean_absolute_difference_as_percent_of_the_mean_size": 5.6, "mean_absolute_difference_in_changes_between_members_as_percent_of_their_mean_size": 6.6}, "ωB97M-V against r²SCAN+rVV10": {"on_each_member's_sign": {"agree": 9, "disagree": 0}, "on_each_pair's_order": {"agree": 33, "disagree": 1, "too_close_to_tell": 2}, "mean_difference": -0.0156, "mean_absolute_difference_as_percent_of_the_mean_size": 6.5, "mean_absolute_difference_in_changes_between_members_as_percent_of_their_mean_size": 10.1}, "RPBE against r²SCAN+rVV10": {"on_each_member's_sign": {"agree": 9, "disagree": 0}, "on_each_pair's_order": {"agree": 29, "disagree": 5, "too_close_to_tell": 2}, "mean_difference": -0.22, "mean_absolute_difference_as_percent_of_the_mean_size": 34.6, "mean_absolute_difference_in_changes_between_members_as_percent_of_their_mean_size": 39.0}}}]}